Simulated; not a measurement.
{"molecule": "RuHF3", "what": "How trifluorohydridoruthenium ionises, takes up an electron and breaks into ions, in the gas", "formula": "HF3Ru", "about": "Each species is calculated as one molecule in vacuum, in its lowest form found. Molecules are chosen to fill series, and some have never been made.", "series": ["The ions of MHF3, in the gas", "The ions of RuF3X, in the gas", "The ions of RuH₄₋ₙFₙ, in the gas", "The ions of RuHFₙ, in the gas", "Ions by the loss of H from MHF3, in the gas", "Ions by the loss of X from RuF3X, in the gas", "Ions by the loss of H from RuH₄₋ₙFₙ, in the gas", "Ions by the loss of H from RuHFₙ, in the gas", "Ions by the loss of F from MHF3, in the gas", "Ions by the loss of F from RuF3X, in the gas", "Ions by the loss of F from RuH₄₋ₙFₙ, in the gas", "Ions by the loss of F from RuHFₙ, in the gas"], "method": {"program": "PySCF 2.15.1, with density fitting. Our own code converges most of its orbitals, by direct minimisation, moves the atoms, and does some of its sums in a faster order.", "structures": "Relaxed in ωB97X-D3(BJ) and def2-TZVP (def2-SVP on C and H past 12 atoms), with core potentials beyond Kr, and with diffuse s and p functions for an anion. Differences of its forces gave the harmonic vibrations. Hirshfeld's charges and spins rest on spherical, spin-restricted Hartree–Fock atoms in their ground configurations, with fractional fillings.", "search": "A neutral's shapes, conformers and spins were searched with the learned potential OrbMol-v2, and then with DFT. Each ion was relaxed in its likely spins, first in def2-SVP, from the neutral's structure, from forms that the potential proposed and, with up to 8 atoms, from stretched and bent ones. It's the lowest form that any start reached, even if its bonds changed. Other isomers weren't searched for, and may lie lower.", "energies": "Differences of single points on those structures, with all electrons and scalar relativity (X2C), in x2c-TZVPPall with diffuse s, p and d functions (on H, x2c-TZVPall with a diffuse s). Each electronic state is the lowest found in ωB97X-D3(BJ), and the other methods start from it. Open shells are unrestricted, and so is a singlet where that was found to lower it. The main method is ωB97M-V, whose VV10 term is added after convergence, and B2GP-PLYP is a double hybrid. Each species has the spin that is lowest in ωB97M-V, unless all three other functionals put another lower. PBE0, and r²SCAN more so, tend to spread a hole or an extra electron too widely, which makes such ions too stable. An anion counts only if it holds its electron, in ωB97M-V and at its own structure, since the energy of one that doesn't depends on the basis.", "CCSD(T)": "On BHandHLYP's determinant of the same state, in x2c-QZVPPall with diffuse s to f functions (on H, x2c-TZVPPall with diffuse s and p). The empty orbitals are cut to the natural ones with fillings over about 10⁻⁴, and MP2 adds the rest. The valence is correlated, with the outer core of groups 1 to 12 and the filled d shell of groups 13 and 14. It isn't extrapolated to a complete basis.", "shared_terms": "Every method's value includes the same spin–orbit shift, from two-component X2C with Boettger's screening, in a split-valence basis, with 30% exact and 70% non-collinear Slater exchange, whose spin part is scaled where a transition metal's spin would otherwise change. In tests that scaling itself lowered a state by up to 0.14 eV (2% of an ionisation energy), and which states had it isn't recorded. The shift can also miss much of a degenerate level's lowering, which matters most in small radicals of heavy metals. Adiabatic values and thresholds are for 0 K, with the same unscaled zero-point energies. Vertical ones have none. An affinity is positive where the anion lies below the neutral.", "neutrals_whose_search_was_refined_in_PBE0-D3(BJ)_in_dft": ["RuF3", "RuHF2"]}, "checks_against_measurements": ["On 24 measured vertical ionisation energies of transition metals' compounds (d⁰ and d¹⁰ halides and oxides, metallocenes and two carbonyls), ωB97M-V is off by a mean of 0.22 eV (2.3%), which passes the limit of 5% that was set beforehand, as do its trends. It had no case like this one, so this counts as unchecked.", "On 23 measured adiabatic ionisation energies of transition metals' compounds (small oxides, carbonyls, Cp compounds and three monofluorides), ωB97M-V is off by a mean of 0.22 eV (2.9%), which passes the limit of 5% that was set beforehand, as do its trends. It had no case like this one, so this counts as unchecked.", "On 36 measured adiabatic electron affinities of transition metals' compounds (mostly oxides and carbonyls, with only two halides), ωB97M-V is off by a mean of 0.20 eV (9.8%), which passes the limit of 12% that was set beforehand, as do its trends. It had no case like this one, so this counts as unchecked.", "On 14 measured vertical detachment energies (two thirds of them of metal halides' closed-shell anions), ωB97M-V is off by a mean of 0.13 eV (2.7%), but that is too few to judge. It gave no value for 1 more. Its mean signed error is -2.0%, and its largest is 0.22 eV. Its differences between related molecules are 17% off, and 5 of the 5 that are clearly not zero have the right sign. The other methods' mean errors are PBE0-D3(BJ) 11.1% on 14, r²SCAN-D4 15.0% on 14, B2GP-PLYP-D3(BJ) 5.4% on 14, CCSD(T) 1.2% on 14.", "On 16 measured thresholds of dissociative ionisation (of halomethanes, three hydrides and three carbonyls), ωB97M-V is off by a mean of 0.25 eV (2.1%), which passes the limit of 3% that was set beforehand, as do its trends. It had no case like this one, so this counts as unchecked.", "Vertical affinities and the other thresholds have no check of their own."], "check_of_the_search": "120 of these molecules, of up to 25 atoms, were drawn at random and calculated again from other starts, with twice the search. Of 63 main-group ones, 59 kept their ionisation energies and adiabatic affinity within 0.05 eV (about 0.5% of an ionisation energy), and in 1 a value changed by over 0.2 eV or only one search found the ion. Of 57 with a transition metal, 54 kept their ionisation energies and adiabatic affinity within 0.05 eV (about 0.5% of an ionisation energy), and in none a value changed by over 0.2 eV or only one search found the ion.", "check_in_a_second_code": "Psi4 1.11 repeated ωB97M-V's single points for 56 small molecules drawn at random, from its own first guess and with no search for the electronic state. Of 99 adiabatic ionisation energies and affinities, 88 agree within 0.02 eV (about 0.2% of an ionisation energy, or 1% of an affinity), and 9 differ by over 0.1 eV. In 8 of those Psi4's total energies are the higher, as they would be if it stopped in a higher state. The median difference is 0.3 meV. ", "doubts": ["Some of these results are doubtful; see the notes after them."], "ionisation": {"vertical_ionisation_energy": {"eV": {"ωB97M-V": 10.9, "PBE0-D3(BJ)": 10.66, "r²SCAN-D4": 10.24, "B2GP-PLYP-D3(BJ)": 10.64, "CCSD(T)": 10.75}, "agreement": "They agree on its sign, and span 0.66 eV (6% of ωB97M-V's).", "of_which_eV": {"spin–orbit": -0.03}}, "adiabatic_ionisation_energy": {"eV": {"ωB97M-V": 10.63, "PBE0-D3(BJ)": 10.39, "r²SCAN-D4": 10.06, "B2GP-PLYP-D3(BJ)": 10.41, "CCSD(T)": 10.53}, "agreement": "They agree on its sign, and span 0.57 eV (5% of ωB97M-V's).", "of_which_eV": {"zero-point": 0.0, "spin–orbit": 0.01}}, "the_ion's_relaxation_from_the_neutral's_structure_in_ωB97M-V_eV": -0.31, "the_orbital_that_is_emptied_in_ωB97M-V": {"percent_on": {"Ru 4d": 77, "F 2p": 22}, "rms_radius_Å": 1.2, "without_that_electron_it_is_a": "doublet"}}, "attachment": {"vertical_electron_affinity": {"eV": {"ωB97M-V": 1.62, "PBE0-D3(BJ)": 1.55, "r²SCAN-D4": 1.31, "B2GP-PLYP-D3(BJ)": 1.53, "CCSD(T)": 1.58}, "agreement": "They agree on its sign, and span 0.31 eV (19% of ωB97M-V's).", "of_which_eV": {"spin–orbit": 0.05}}, "adiabatic_electron_affinity": {"eV": {"ωB97M-V": 3.15, "PBE0-D3(BJ)": 3.17, "r²SCAN-D4": 3.18, "B2GP-PLYP-D3(BJ)": 3.19, "CCSD(T)": 3.28}, "agreement": "They agree on its sign, and span 0.13 eV (4% of ωB97M-V's).", "of_which_eV": {"zero-point": 0.07, "spin–orbit": -0.01}}, "anion's_vertical_detachment_energy": {"eV": {"ωB97M-V": 4.19, "PBE0-D3(BJ)": 3.91, "r²SCAN-D4": 3.67, "B2GP-PLYP-D3(BJ)": 4.07, "CCSD(T)": 4.09}, "agreement": "They agree on its sign, and span 0.52 eV (12% of ωB97M-V's).", "of_which_eV": {"spin–orbit": 0.0}}, "the_ion's_relaxation_from_the_neutral's_structure_in_ωB97M-V_eV": -1.52, "the_extra_electron's_orbital_in_the_relaxed_anion_in_ωB97M-V": {"percent_on": {"Ru 4d": 81, "Ru 5s": 11, "F 2p": 6}, "rms_radius_Å": 1.2, "without_that_electron_it_is_a": "quintet"}}, "breaking": {"a_threshold_is": "The least energy that an electron has to bring, for two parts at rest in their lowest forms. An ion can appear later than that, since no barrier or rate of breaking is calculated, and attachment happens only at the molecule's resonances, which aren't calculated either. A negative threshold means that the step gives out energy. To break a bond into neutrals or an ion pair, an electron usually has to excite the molecule first, which can take several eV more than the energy given. Only the breaks that are listed were calculated, and another, such as one within a ligand or the loss of H2 or HX, may need less.", "breaks": [{"parts": [{"species": "RuF3", "name": "ruthenium trifluoride", "spins": {"RuF3": "quartet", "RuF3⁺": "triplet", "RuF3⁻": "quintet"}, "in_ωB97M-V_eV": {"adiabatic ionisation energy": 10.71, "adiabatic electron affinity": 2.99}}, {"species": "H", "name": "hydrogen atom", "spins": {"H": "doublet", "H⁺": "singlet", "H⁻": "singlet"}, "in_ωB97M-V_eV": {"adiabatic ionisation energy": 13.45, "adiabatic electron affinity": 0.76}}], "thresholds": [{"bond dissociation energy at 0 K": "RuHF3 → RuF3 + H", "eV": {"ωB97M-V": 2.31, "PBE0-D3(BJ)": 2.14, "r²SCAN-D4": 2.29, "B2GP-PLYP-D3(BJ)": 2.23, "CCSD(T)": 2.32}, "agreement": "They agree on its sign, and span 0.18 eV (8% of ωB97M-V's).", "of_which_eV": {"zero-point": -0.25, "spin–orbit": -0.01}}, {"dissociative ionisation": "e⁻ + RuHF3 → RuF3⁺ + H + 2 e⁻", "eV": {"ωB97M-V": 13.03, "PBE0-D3(BJ)": 12.74, "r²SCAN-D4": 12.63, "B2GP-PLYP-D3(BJ)": 12.82, "CCSD(T)": 13.01}, "agreement": "They agree on its sign, and span 0.40 eV (3% of ωB97M-V's).", "of_which_eV": {"zero-point": -0.23, "spin–orbit": -0.08}, "dissociation_energy_of_RuHF3⁺_into_these_in_ωB97M-V_eV": 2.39}, {"dissociative ionisation": "e⁻ + RuHF3 → RuF3 + H⁺ + 2 e⁻", "eV": {"ωB97M-V": 15.76, "PBE0-D3(BJ)": 15.78, "r²SCAN-D4": 15.9, "B2GP-PLYP-D3(BJ)": 15.8, "CCSD(T)": 15.92}, "agreement": "They agree on its sign, and span 0.16 eV (1% of ωB97M-V's).", "of_which_eV": {"zero-point": -0.25, "spin–orbit": -0.01}, "dissociation_energy_of_RuHF3⁺_into_these_in_ωB97M-V_eV": 5.13}, {"dissociative attachment": "e⁻ + RuHF3 → RuF3⁻ + H", "eV": {"ωB97M-V": -0.68, "PBE0-D3(BJ)": -0.65, "r²SCAN-D4": -0.37, "B2GP-PLYP-D3(BJ)": -0.79, "CCSD(T)": -0.8}, "agreement": "They agree on its sign, and span 0.43 eV (63% of ωB97M-V's).", "of_which_eV": {"zero-point": -0.3, "spin–orbit": 0.01}, "dissociation_energy_of_RuHF3⁻_into_these_in_ωB97M-V_eV": 2.48}, {"dissociative attachment": "e⁻ + RuHF3 → RuF3 + H⁻", "eV": {"ωB97M-V": 1.55, "PBE0-D3(BJ)": 1.55, "r²SCAN-D4": 1.61, "B2GP-PLYP-D3(BJ)": 1.72, "CCSD(T)": 1.6}, "agreement": "They agree on its sign, and span 0.17 eV (11% of ωB97M-V's).", "of_which_eV": {"zero-point": -0.25, "spin–orbit": -0.01}, "dissociation_energy_of_RuHF3⁻_into_these_in_ωB97M-V_eV": 4.7}, {"ion pair": "e⁻ + RuHF3 → RuF3⁺ + H⁻ + e⁻", "eV": {"ωB97M-V": 12.26, "PBE0-D3(BJ)": 12.16, "r²SCAN-D4": 11.95, "B2GP-PLYP-D3(BJ)": 12.31, "CCSD(T)": 12.29}, "agreement": "They agree on its sign, and span 0.36 eV (3% of ωB97M-V's).", "of_which_eV": {"zero-point": -0.23, "spin–orbit": -0.08}}]}, {"parts": [{"species": "RuHF2", "name": "difluorohydridoruthenium", "spins": {"RuHF2": "quartet", "RuHF2⁺": "triplet", "RuHF2⁻": "triplet"}, "in_ωB97M-V_eV": {"adiabatic ionisation energy": 10.57, "adiabatic electron affinity": 2.02}}, {"species": "F", "name": "fluorine atom", "spins": {"F": "doublet", "F⁺": "triplet", "F⁻": "singlet"}, "in_ωB97M-V_eV": {"adiabatic ionisation energy": 17.43, "adiabatic electron affinity": 3.34}}], "thresholds": [{"bond dissociation energy at 0 K": "RuHF3 → RuHF2 + F", "eV": {"ωB97M-V": 3.2, "PBE0-D3(BJ)": 3.03, "r²SCAN-D4": 3.3, "B2GP-PLYP-D3(BJ)": 3.12, "CCSD(T)": 3.11}, "agreement": "They agree on its sign, and span 0.27 eV (8% of ωB97M-V's).", "of_which_eV": {"zero-point": -0.12, "spin–orbit": 0.01}}, {"dissociative ionisation": "e⁻ + RuHF3 → RuHF2⁺ + F + 2 e⁻", "eV": {"ωB97M-V": 13.77, "PBE0-D3(BJ)": 13.57, "r²SCAN-D4": 13.63, "B2GP-PLYP-D3(BJ)": 13.69, "CCSD(T)": 13.76}, "agreement": "They agree on its sign, and span 0.20 eV (1% of ωB97M-V's).", "of_which_eV": {"zero-point": -0.09, "spin–orbit": -0.01}, "dissociation_energy_of_RuHF3⁺_into_these_in_ωB97M-V_eV": 3.14}, {"dissociative ionisation": "e⁻ + RuHF3 → RuHF2 + F⁺ + 2 e⁻", "eV": {"ωB97M-V": 20.63, "PBE0-D3(BJ)": 20.46, "r²SCAN-D4": 20.82, "B2GP-PLYP-D3(BJ)": 20.49, "CCSD(T)": 20.44}, "agreement": "They agree on its sign, and span 0.38 eV (2% of ωB97M-V's).", "of_which_eV": {"zero-point": -0.12, "spin–orbit": 0.01}, "dissociation_energy_of_RuHF3⁺_into_these_in_ωB97M-V_eV": 9.99}, {"dissociative attachment": "e⁻ + RuHF3 → RuHF2⁻ + F", "eV": {"ωB97M-V": 1.17, "PBE0-D3(BJ)": 1.18, "r²SCAN-D4": 1.48, "B2GP-PLYP-D3(BJ)": 1.17, "CCSD(T)": 1.12}, "agreement": "They agree on its sign, and span 0.36 eV (31% of ωB97M-V's).", "of_which_eV": {"zero-point": -0.15, "spin–orbit": 0.01}, "dissociation_energy_of_RuHF3⁻_into_these_in_ωB97M-V_eV": 4.32}, {"dissociative attachment": "e⁻ + RuHF3 → RuHF2 + F⁻", "eV": {"ωB97M-V": -0.14, "PBE0-D3(BJ)": -0.19, "r²SCAN-D4": 0.01, "B2GP-PLYP-D3(BJ)": -0.24, "CCSD(T)": -0.23}, "agreement": "They leave its sign open, as one is within 0.05 eV of zero, and span 0.25 eV (179% of ωB97M-V's).", "of_which_eV": {"zero-point": -0.12, "spin–orbit": 0.02}, "dissociation_energy_of_RuHF3⁻_into_these_in_ωB97M-V_eV": 3.01}, {"ion pair": "e⁻ + RuHF3 → RuHF2⁺ + F⁻ + e⁻", "eV": {"ωB97M-V": 10.43, "PBE0-D3(BJ)": 10.35, "r²SCAN-D4": 10.35, "B2GP-PLYP-D3(BJ)": 10.33, "CCSD(T)": 10.42}, "agreement": "They agree on its sign, and span 0.10 eV (1% of ωB97M-V's).", "of_which_eV": {"zero-point": -0.09, "spin–orbit": -0.01}}]}], "notes": ["In ωB97M-V the lowest dissociative ionisation here is e⁻ + RuHF3 → RuF3⁺ + H + 2 e⁻, at 13.03 eV. It's the lowest in the other methods too.", "In ωB97M-V the lowest dissociative attachment here is e⁻ + RuHF3 → RuF3⁻ + H, at -0.68 eV. It's the lowest in the other methods too."]}, "structures": [{"species": "RuHF3", "spin": "singlet", "spins_relaxed": ["singlet", "triplet", "quintet"], "electronic_energies_of_other_low_spins_over_this_one_eV": {"triplet": {"ωB97M-V": 0.11, "PBE0-D3(BJ)": -0.02, "r²SCAN-D4": -0.1, "B2GP-PLYP-D3(BJ)": 0.06}}, "starts_relaxed": {"by the learned potential": 54, "by DFT": 15}, "in_ωB97X-D3(BJ)": {"parts": [{"part": "Ru", "count": 1, "Hirshfeld_charge_e": 0.72}, {"part": "H", "count": 1, "distances_Å": {"Ru–H": 1.512}, "Hirshfeld_charge_e": -0.02}, {"part": "F", "count": 3, "distances_Å": {"Ru–F": 1.81}, "Hirshfeld_charge_e": -0.23}], "angles_degrees": {"F–Ru–F": [119], "F–Ru–H": [96]}, "zero_point_energy_eV": 0.401, "harmonic_wavenumbers_cm⁻¹": "176 177 181 701 705 712 734 735 2356", "atoms_Å": "Ru 0.000 0.000 0.000; H -0.332 0.274 1.450; F -1.535 -0.880 -0.381; F 0.155 1.735 -0.492; F 1.502 -0.955 0.327"}}, {"species": "RuHF3⁺", "spin": "doublet", "⟨S²⟩_in_ωB97M-V": 0.75, "spins_relaxed": ["doublet", "quartet"], "electronic_energies_of_other_low_spins_over_this_one_eV": {"quartet": {"ωB97M-V": 0.5, "PBE0-D3(BJ)": 0.36, "r²SCAN-D4": 0.28, "B2GP-PLYP-D3(BJ)": 0.46}}, "starts_relaxed": {"by the learned potential": 26, "by DFT": 17}, "in_ωB97X-D3(BJ)": {"parts": [{"part": "Ru", "count": 1, "Hirshfeld_charge_e": 1.09, "Hirshfeld_spin": 0.78}, {"part": "H", "count": 1, "distances_Å": {"Ru–H": 1.532}, "Hirshfeld_charge_e": 0.1, "Hirshfeld_spin": 0.0}, {"part": "F", "count": 2, "distances_Å": {"Ru–F": 1.737}, "Hirshfeld_charge_e": -0.05, "Hirshfeld_spin": 0.12}, {"part": "F", "count": 1, "distances_Å": {"Ru–F": 1.767}, "Hirshfeld_charge_e": -0.09, "Hirshfeld_spin": -0.02}], "angles_degrees": {"F–Ru–F": [113, 114, 132], "F–Ru–H": [93]}, "zero_point_energy_eV": 0.405, "harmonic_wavenumbers_cm⁻¹": "51 197 209 676 688 800 805 824 2286", "atoms_Å": "Ru 0.000 0.000 0.000; H -0.332 0.258 1.473; F -1.406 -0.987 -0.254; F 0.319 1.676 -0.332; F 1.457 -0.920 0.390"}}, {"species": "RuHF3⁻", "spin": "quartet", "⟨S²⟩_in_ωB97M-V": 3.76, "spins_relaxed": ["doublet", "quartet", "sextet"], "electronic_energies_of_other_low_spins_over_this_one_eV": {"doublet": {"ωB97M-V": 0.31, "PBE0-D3(BJ)": 0.48, "r²SCAN-D4": 0.65, "B2GP-PLYP-D3(BJ)": 0.49}}, "starts_relaxed": {"by the learned potential": 66, "by DFT": 21}, "in_ωB97X-D3(BJ)": {"parts": [{"part": "Ru", "count": 1, "Hirshfeld_charge_e": 0.37, "Hirshfeld_spin": 2.57}, {"part": "H", "count": 1, "distances_Å": {"Ru–H": 1.63}, "Hirshfeld_charge_e": -0.17, "Hirshfeld_spin": 0.02}, {"part": "F", "count": 2, "distances_Å": {"Ru–F": 1.899}, "Hirshfeld_charge_e": -0.38, "Hirshfeld_spin": 0.14}, {"part": "F", "count": 1, "distances_Å": {"Ru–F": 1.981}, "Hirshfeld_charge_e": -0.44, "Hirshfeld_spin": 0.13}], "angles_degrees": {"F–Ru–F": [93, 171], "F–Ru–H": [89, 158]}, "zero_point_energy_eV": 0.329, "harmonic_wavenumbers_cm⁻¹": "152 188 214 381 476 563 597 786 1948", "atoms_Å": "Ru 0.000 0.000 0.000; H -0.336 -0.754 1.405; F -1.846 -0.078 -0.440; F 0.326 1.513 -1.237; F 1.850 -0.219 0.368"}}], "notes_on_the_results": {"doubts": ["The methods disagree on the spin of RuHF3: the triplet is lower in PBE0-D3(BJ) and r²SCAN-D4, by up to 0.10 eV. The relaxed RuHF3 is taken as the singlet in every method.", "The methods disagree on the spin of RuF3⁺: the quintet is lower in PBE0-D3(BJ) and r²SCAN-D4, by up to 0.10 eV. The relaxed RuF3⁺ is taken as the triplet in every method."]}, "run_times": ["search over shapes, conformers and spins, with the learned potential OrbMol-v2 (5 atoms): 16 s on 4 vCPUs (Intel Xeon).", "ωB97X-D3(BJ) relaxations of a neutral species, with its vibrations, and its single points in four functionals and with spin–orbit coupling, and its ions at that structure, its Hartree–Fock orbitals and its dipole in small fields, in PySCF, 5 runs (1 to 5 atoms): 6 to 646 s each on 4 vCPUs (AMD EPYC, Intel Xeon).", "CCSD(T) in a quadruple-zeta basis, in PySCF, 12 runs (4 to 5 atoms): 104 to 894 s each on 16 vCPUs (AMD EPYC, Intel Xeon).", "search over the ions' shapes, conformers and spins, with the learned potential OrbMol-v2, 3 runs (4 to 5 atoms): 33 to 39 s each on 4 vCPUs (AMD EPYC).", "ωB97X-D3(BJ) relaxations of a cation, with its vibrations, and its single points in four functionals and with spin–orbit coupling, in PySCF, 5 runs (1 to 5 atoms): 4 to 867 s each on 4 vCPUs (AMD EPYC).", "ωB97X-D3(BJ) relaxations of an anion, with its vibrations, and its single points in four functionals and with spin–orbit coupling, in PySCF, 5 runs (1 to 5 atoms): 4 to 1,313 s each on 4 vCPUs (AMD EPYC).", "CCSD(T) in a quadruple-zeta basis, in PySCF, 6 runs (1 atoms): 4 to 8 s each on 4 vCPUs (AMD EPYC).", "CCSD(T) in a quadruple-zeta basis, in PySCF, 6 runs (4 atoms): 209 to 425 s each on 8 vCPUs (AMD EPYC).", "a repeat of a neutral's Hartree–Fock orbitals, in PySCF (5 atoms): 12 s on 16 vCPUs (AMD EPYC)."]}